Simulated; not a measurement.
{"fragment": "Hf(HF)(NH)F", "formula": "HfH2NF2", "face": "HfN(100)", "about": "Part of a network of reactions for the thermal atomic layer deposition of HfN on itself. The slab was cut from the crystal at rev-vdW-DF2's lattice (a = 4.529 Å), and is 6.9 Å thick, with its lowest 50% of atoms held and Hf and N outermost. In rev-vdW-DF2 it had the lowest surface energy of 6 endings with the film's own formula, of 6 low-index faces that aren't polar, each in its smallest cell. In rev-vdW-DF2's tests of this slab with Cl, CO and an adatom, a finer k-mesh than the energies' moved an energy of adsorption by up to 0.02 eV (1.1%), a wider cell (where the site was the same) by 0.01 eV (0.6%), and more held layers by 0.07 eV (3.0%), where the percentages are of those energies' mean size. Its low work function can bring the program's warning of density in the vacuum, but 7.5 Å more vacuum moved the energies of NH₃, NH₂ and Br by at most 0.001 eV (0.1% of their binding). Vibrations are taken on a rigid slab, so by the reduced mass the stretch of a bond to one of its N, other than H's, can be a quarter or more too low.", "method": "Plane-wave PAW DFT. rev-vdW-DF2 made the structures and vibrations, from starts that learned potentials proposed, and r²SCAN+rVV10, optB88-vdW and RPBE are single points on those structures. optB88-vdW is close kin to rev-vdW-DF2, so their agreement shows little, and RPBE has no dispersion, so it binds large fragments too weakly. A star marks what is adsorbed. Each fragment is alone in its cell on a clean face, where a film that grows is crowded and rough. Energies are electronic, with no zero-point energy unless they say so. The slab is Hf40N40, with its lowest 40 atoms held, in a cell of 1.03 nm² by 25 Å, with a dipole correction. Its k-mesh is 2×2 shifted for structures and 3×3 for energies, which are extrapolated from a Gaussian smearing of 0.2 eV. Each energy had a search for lower electronic states. rev-vdW-DF2's also tested for a magnet, and the other methods have spin only where it found one. Free molecules and solids were relaxed in rev-vdW-DF2 too, in cells and meshes of their own, and each method has one cutoff for them and the slab. Atoms count as bonded within 1.22 times the sum of their covalent radii plus 0.1 Å, and hollows of different stacking aren't told apart. Wavenumbers are with the slab held still, so by the reduced mass the stretch of a bond to one of its atoms is too low, by up to about half where that atom is much the lighter.", "search": "The learned potential PET-MAD relaxed 112 starts, which were made by docking it at random sites. It then tried 64 changes to the lowest. Another learned potential relaxed 144 more starts. DFT relaxed 2 of the proposed structures.", "known_errors": ["Against 9 binding energies of H, O and small molecules on Ru, Rh and Ir, derived from measurements, the mean absolute error was 0.33 eV (29% of the mean size) in rev-vdW-DF2, 0.49 (43%) in r²SCAN+rVV10, 0.33 (29%) in optB88-vdW and 0.29 (25%) in RPBE. In rev-vdW-DF2, all of them were too strong. RPBE's error is mostly that of NH₃ and two alkanes, which it binds too weakly or not at all. In rev-vdW-DF2, 7 differences between them of over 0.2 eV (0.61 on average) were 25% off, and 100% had the right sign. So rev-vdW-DF2 missed our pass mark (0.2 eV and 25%, with differences under 50% off and 85% right in sign). Trends between faces are barely tested. No measured case had a halogen, a precursor or a large ligand, or was on Mo or a compound.", "In all 26 whole reactions that were checked against tabulated enthalpies (of metal halides, carbonyls and RuO₄), all four methods put the way from the gaseous precursor to the film too far uphill, by a mean 1.6 to 1.9 eV a molecule (47% to 57% of the mean size). Their spread doesn't show this error, and how it's shared among the steps is unknown.", "A random 75 early fragments were searched again, about three times as hard and from another seed. In rev-vdW-DF2 that found a state over 0.1 eV lower (3% of a mean formation energy) in 6 of them, by at most 0.8 eV. The larger ones among them had had about 50 to 65 starts on PET-MAD, where later ones have 112."], "first_starts_that_became_something_else_on_PET-MAD": {"Hf(NH)F2* + H*": 41, "HfH(NH)F2*": 35, "Hf(NH2)F2*": 24, "Hf(NH)F* + F* + H*": 1, "others": 1}, "formation_energy_eV": {"reaction": "Hf(solid) + 2 HF(g) + NH3(g) → Hf(HF)(NH)F* + 1.5 H2(g)", "rev-vdW-DF2": -3.84, "r²SCAN+rVV10": -4.36, "optB88-vdW": -4.19, "RPBE": -2.82, "range": "1.54 eV, 40% of their mean size (0.52 eV without RPBE)", "signs": "agree"}, "in_rev-vdW-DF2": {"bonded": "Hf to 4 Hf and 1 N; F to 1 Hf; N to 1 Hf", "bonds_to_the_slab_Å": {"Hf1–N(s)": [2.08], "Hf1–Hf(s)": [3.07, 3.17, 3.18, 3.2], "F4–Hf(s)": [2.23], "N5–Hf(s)": [2.15]}, "own_bonds_Å": {"Hf1–F2": 2.34, "F2–H3": 0.98, "Hf1–F4": 2.27, "Hf1–N5": 1.97, "N5–H6": 1.02}, "bader_charge_e": -0.58, "bader_charges_e": {"Hf1": 1.4, "F2": -0.75, "H3": 0.72, "F4": -0.82, "N5": -1.48, "H6": 0.35}, "work_function_eV": {"clean": 2.87, "with_it": 3.23}, "d_band_centre_of_the_bonded_atoms_when_clean_eV": 1.44, "largest_move_of_a_slab_atom_Å": 0.23, "wavenumbers_cm-1": "38 79 89 117 124 158 159 199 292 381 418 419 574 656 718 929 3014 3442", "structure_Å": "Hf1 0.00 0.00 2.09; F2 0.92 -0.47 4.18; H3 1.66 -0.84 3.65; F4 2.03 -1.02 2.17; N5 -1.75 0.88 2.19; H6 -2.45 1.23 2.85; Hf(s) 2.13 -1.06 -0.06; Hf(s) -1.02 -2.11 -0.05; Hf(s) 1.08 2.09 -0.05; Hf(s) -2.06 1.04 0.07; N(s) 0.03 -0.01 0.01"}, "doubts": ["Some of these results are doubtful; see the notes after them."], "notes_on_the_results": {"doubts": ["In DFT 1 of its 2 starts didn't stay whole, and the lowest of those became HfH(NH)F2*, so this minimum may be a high and short-lived one, whose energy is no guide to how strongly the face binds it."]}, "run_times": ["a search for a fragment's poses with the learned potential PET-MAD (86 atoms): 427 s on 16 vCPUs (AMD EPYC).", "relaxations with a learned potential, and not DFT (86 atoms): 51 s on one shared H100.", "rev-vdW-DF2 relaxation of a slab, 3 runs (80 to 86 atoms): 41 to 842 s each on 16 vCPUs (AMD EPYC, Intel Xeon).", "rev-vdW-DF2 single point on a slab, with a search for lower electronic states, 3 runs (80 to 86 atoms): 50 to 641 s each on 16 vCPUs (AMD EPYC, Intel Xeon).", "r²SCAN+rVV10 single point on a slab, with a search for lower electronic states, 2 runs (80 to 86 atoms): 185 to 490 s each on 16 vCPUs (AMD EPYC, Intel Xeon).", "optB88-vdW single point on a slab, with a search for lower electronic states, 2 runs (80 to 86 atoms): 68 to 84 s each on 16 vCPUs (AMD EPYC).", "RPBE single point on a slab, with a search for lower electronic states, 2 runs (80 to 86 atoms): 60 to 64 s each on 16 vCPUs (AMD EPYC).", "rev-vdW-DF2 force constants of an adsorbate by finite differences in the DFT code (86 atoms): 1,335 s on 16 vCPUs (Intel Xeon)."]}